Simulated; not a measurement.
{"formula": "Y2I3", "space_group": "C2/m", "property": "orbital make-up of the electronic states", "method": {"name": "r²SCAN+rVV10, with Löwdin's projections of the states", "program": "our DFT code", "known_error": "In our tests on 61 crystals, our DFT code and VASP agreed within 0.05 eV on a centre and 1 point on a share nine times in ten, but another choice of orbitals often changes a share by 10 to 60% of itself, and typically moves a centre by 0.1 eV, or by 0.3 for an early metal's d and 0.7 for a metal's p."}, "notes": ["Our DFT code projects the states on free atoms' orbitals, made orthogonal by Löwdin's method, and our own script averages over energy, so counts and shares are approximate.", "A shell's centre is the mean energy of the middle 80% of its filled states, over all its element's atoms, and its marks are the means around their 10% and 90% points. Its count includes its share of the bonds, so a formally empty shell has one too.", "Energies are from the valence-band top, and states are counted down to −17 eV. A shell may have gaps between its marks, so its centre is a mean and needn't be a level. Weight in a distant band can pull a mark far out, and the centre too.", "The shares of the highest filled and the lowest empty state are means over any states that are degenerate with them. Those within 0.3 eV can differ, since a flatter band nearby can outweigh that state.", "The rest of the states lies in shells that aren't named, such as most elements' outer s, or in no orbital, as between the atoms. Most metals' empty p shells aren't projected on, so their neighbours' counts and shares take in part of that weight.", "The d shell of Y is wide enough to take in part of the neighbours' states, so its weight in the filled states can be too high.", "These states are calculated without spin–orbit coupling, which would split I 5p."], "caution": "The crystal's structure or ground state is in some doubt; see the notes after the results.", "structure": {"cell": {"a": 18.617, "b": 4.067, "c": 10.879, "beta": 109.92}, "sites": [["Y", "4i", 0.0805, 0, 0.4649], ["Y", "4i", 0.4212, 0, 0.252], ["I", "4i", 0.1438, 0, 0.964], ["I", "4i", 0.294, 0, 0.3678], ["I", "4i", 0.4179, 0, 0.7546]], "relaxed_in": "r²SCAN+rVV10", "starting_structure": "a calculated one from the Alexandria database"}, "values": {"filled_shells": {"Y 4d": {"electrons_per_atom": 2.0, "centre_eV": -2.09, "lower_mark_eV": null, "upper_mark_eV": -0.1}, "I 5p": {"electrons_per_atom": 5.3, "centre_eV": -3.96, "lower_mark_eV": -5.2, "upper_mark_eV": -2.8}}, "shares_within_0.3_eV_of_the_valence_band_top_percent": {"Y 4d": 77, "I 5p": 8, "the rest": 15}, "shares_within_0.3_eV_of_the_conduction_band_bottom_percent": {"Y 4d": 81, "I 5p": 11, "the rest": 8}, "shares_of_the_highest_filled_state_percent": {"Y 4d": 87, "I 5p": 6, "the rest": 7}, "shares_of_the_lowest_empty_state_percent": {"Y 4d": 82, "I 5p": 11, "the rest": 8}}, "ground_state": {"method": "r²SCAN+rVV10", "program": "our DFT code", "energy_above_hull_meV_per_atom": 27, "magnetic_order": "none"}, "notes_on_the_results": {"notes": ["Part of Y 4d lies far down, among the s bands, which pull its lower mark down to −7.8 eV, so that isn't given as a value.", "The remaining notes are on the crystal's structure and ground state.", "At its size, the gap in r²SCAN+rVV10 is typically 20 to 40% too narrow, by our tests, and can be under half the real one."]}, "run_times": {"this_property": ["Our DFT code, r²SCAN+rVV10 single point with density of states (10 atoms, 192 k-points, 1,176-point k-mesh for the density of states): 46 s on 16 vCPUs (AMD EPYC)."]}}